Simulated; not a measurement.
{"property": "hyperfine couplings of a paramagnetic defect, as ESR and ENDOR would see them", "host": "silicon", "formula": "Si", "defect": "Au on a site of Si next to Bi on a site of Si", "symbol": "Au_Si–Bi_Si", "charge": -1, "spin_S": "1/2", "method": "Every coupling is calculated by DFT, and not measured, in the plane-wave PAW program VASP 6.6.1 (a patched build), with the tensors as in Szász, Hornos, Marsman and Gali (Phys. Rev. B 88, 075202). Each is under its method's name: the screened hybrid HSE06; DD-PBE0, an unscreened hybrid with a share of 1/ε∞ = 0.089 of exact exchange (with ε∞ from HSE06 in our DFT code); the meta-GGA r²SCAN; or the GGA PBEsol. With less exact exchange a trapped carrier tends to spread further. The cell has 216 sites, on r²SCAN's lattice from our DFT code, with the Γ point alone, a cutoff of 400 eV and the PAW files Au, Bi_d and Si_GW. The starting structure and the spin came from an earlier search over sites, shapes and spins, in r²SCAN and HSE06 in our DFT code. That state was first relaxed more tightly in HSE06 in that program. HSE06 relaxed it at that spin, aiming at forces under 0.05 eV/Å. Each method was then made self-consistent at that one structure and spin, from HSE06's orbitals. To show the one k-point's error, which is probably smaller in the hybrids, PBEsol was also run on a 2×2×2 Monkhorst–Pack mesh. The contact term includes VASP's perturbative term for the core's polarisation at Au, which VASP finds with a GGA's potential in every method. It leaves out the frozen core's polarisation at Bi and Si. No quadrupole coupling is given for Bi and Au, as the field gradient there depends too much on the PAW file or on spin–orbit coupling. The calculation is scalar-relativistic, with no spin–orbit coupling, and so has no g shift and no orbital term. It has no vibrations either. Nuclear spins, moments and abundances are from EasySpin's table, after Stone (IAEA INDC(NDS)-0658 and 0650).", "lab_check": "For transition-metal guests' own nuclei, the method missed its check against 28 measured couplings: HSE06's median error in a coupling's size was 39%, with 8 within 30%. DD-PBE0's was 39%, r²SCAN's 51% and PBEsol's 48%. Even the 16 d³ and d⁵ ions of V to Fe, which have little orbital moment, were all too small in size in HSE06, by 30 to 57%. The 5 d⁷ and d⁸ ions of Co, Ni and Cu, whose orbital term is left out, were all too large, by 15 to 216%. For nuclei other than transition-metal guests' own, the method passed its check against 73 measured couplings of 45 centres: HSE06's median error in a coupling's size was 7%, with 65 within 30%. DD-PBE0's was 7%, r²SCAN's 10% and PBEsol's 19%. HSE06's median error in 16 measured quadrupole couplings' sizes was 8%, and 58 of 71 centres had the point group of their source's model. Signs weren't checked, and many of the measured values were read from abstracts or from others' tables. Another 8 measured centres have no finished calculation.", "known_error": "In tests in HSE06 on a few centres, the largest coupling of the atom with the most spin changed by up to 7% in a cell twice as large (5 centres, in SiC, AlN, Si₃N₄ and HfO₂), by up to 3% with a higher cutoff and finer grids (9 centres), and by under 1% when relaxed further (10). In the first two of those tests, weaker couplings changed by up to 11% and 6%. All of those were at the Γ point. For five more centres in smaller cells of InGaZnO₄, In₂O₃ and ZnO, three of them at a mean-value point, the higher cutoff and finer grids changed none by over 4%. In narrower gaps the spin reaches further, and the errors are larger: for Se⁺ in Si, in PBEsol, 512 sites on a mesh changed the nearest Si's coupling by about 20%, and a weaker one by over a factor of two. Each PAW file was tested on a few small radicals or free ions, against all-electron X2C in PySCF in the same functional, with the coupling's operator by our own code. Each isotope below has VASP's error in a for the worst test with s-like spin, and for the worst with pure p or d spin, whose a comes from polarisation alone, where there was such a test. Those errors are percentages of the all-electron HSE06 value, and a positive one lies on the side away from zero. With p or d spin, much of r²SCAN's and PBEsol's difference from HSE06 in a is this error in the core's treatment, so b and the atoms' spins compare the functionals more fairly. The field gradients weren't tested in that way. Quadrupole couplings of B, Zn, Ga, Ge and In may be somewhat off. Searching 61 defects again, with three times the random moves, found a lower state at 7 of their 183 stable charges (4%).", "definitions": "Couplings are for H = S·A·I, with the state's whole spin S, and include the sign of the isotope's magnetic moment. The isotropic part a is the contact term. The axial part b is half of the dipolar principal value of largest size, so an axial tensor has a + 2b along its axis and a − b across it. At g = 2, 28.0 MHz splits a line by 1 mT. Vzz is the electric field gradient's principal value of largest size, and η is |Vxx − Vyy|/|Vzz|. In the methods other than HSE06, b and Vzz are from the principal values whose axes lie nearest to HSE06's. An atom's spin is the net spin, in electrons, of all the space that is nearer to it than to any other atom, so a vacancy's is shared among its neighbours. The parts by angular momentum are those within its PAW sphere, which misses much of a diffuse orbital and can take in some of a neighbour's. Places are in Å from the defect's middle. They and the axes are in the Cartesian frame of the primitive cell below. A small v is a vacancy.", "notes": ["Spin lies in the d shell of Au. Except in high-spin d⁵ and octahedral d³, the missing orbital term can change its couplings by up to a factor of three, or even their sign."], "structure_in_HSE06": {"in_words": "One Bi lies on a 4-fold site of Si, with 3 Si at 2.62 Å and 1 Au at 2.78 Å. One Au lies 0.61 Å from a 4-fold site of Si, with 3 Si at 2.35 to 2.40 Å and 1 Bi at 2.78 Å. Those two atoms are 2.78 Å apart.", "atoms_as_element_x_y_z_spin": ["Bi 0.77 0.85 0.77 0.01", "Au -0.77 -0.85 -0.77 0.19", "Si -2.02 -1.81 0.97 0.07", "Si 0.97 -1.81 -2.02 0.07", "Si -1.90 0.94 -1.90 0.25", "Si 2.37 2.44 -0.57 0.00", "Si 2.37 -0.48 2.37 0.01", "Si -0.57 2.44 2.37 0.00"]}, "spin_on_all_atoms_by_element": {"HSE06": {"Au": 0.19, "Bi": 0.01, "Si": 0.81}, "DD-PBE0": {"Au": 0.17, "Bi": 0.01, "Si": 0.82}, "r²SCAN": {"Au": 0.17, "Bi": 0.01, "Si": 0.82}, "PBEsol": {"Au": 0.14, "Bi": 0.01, "Si": 0.85}, "PBEsol on the mesh": {"Au": 0.16, "Bi": 0.01, "Si": 0.83}}, "isotopes": {"²⁰⁹Bi": {"I": "9/2", "γ/2π_MHz/T": 6.962, "Q_barn": -0.516, "natural_abundance_percent": 100.0, "tests_on_radicals": {"with s-like spin": {"all_electron_a_in_HSE06_MHz": 4787, "VASP's_error_percent": {"HSE06": 11, "r²SCAN": 16, "PBEsol": 15}}, "with pure p spin": {"all_electron_a_in_HSE06_MHz": -1416, "VASP's_error_percent": {"HSE06": 11, "r²SCAN": 11, "PBEsol": 9}}, "VASP's_error_in_b_in_HSE06_percent": 3}}, "¹⁹⁷Au": {"I": "3/2", "γ/2π_MHz/T": 0.741, "Q_barn": 0.547, "natural_abundance_percent": 100.0, "tests_on_radicals": {"with pure d spin": {"all_electron_a_in_HSE06_MHz": -179, "VASP's_error_percent": {"HSE06": -9, "PBEsol": 14}}, "with s-like spin": {"all_electron_a_in_HSE06_MHz": 2786, "VASP's_error_percent": {"HSE06": 5, "r²SCAN": 8, "PBEsol": 12}}, "VASP's_error_in_b_in_HSE06_percent": 25}}, "²⁹Si": {"I": "1/2", "γ/2π_MHz/T": -8.465, "natural_abundance_percent": 4.6832, "tests_on_radicals": {"with s-like spin": {"all_electron_a_in_HSE06_MHz": -416, "VASP's_error_percent": {"HSE06": 1, "r²SCAN": -5, "PBEsol": 2}}, "with pure p spin": {"all_electron_a_in_HSE06_MHz": -145, "VASP's_error_percent": {"HSE06": 3, "r²SCAN": -15, "PBEsol": 8}}, "VASP's_error_in_b_in_HSE06_percent": -1}}}, "about_the_shells": "No symmetry was imposed on the runs. The approximate point group has those of the crystal's operations that keep the nearby atoms within 0.07 Å (0.2 Å in a flexible network, if its bonds match), and the main spins and their couplings within 15%, in HSE06 or on a mesh if one was run. Spins and tensors are averaged over it, since the supercell and its k-point often have less symmetry than the defect. Where they split like nuclei by more than that, the group found is too low. A shell is the nuclei of one element that lie about as far from the defect's middle and whose principal values match within about 5% of the largest, by symmetry or by chance. Its values are their mean, and its place, neighbours and axis are those of one of them. Only the defect's own atoms, those with the most spin and the most strongly coupled are given, and none that lies nearly as close to the defect's image in the next cell. The values are for one frozen structure, whose spin can be gathered on fewer atoms than ESR finds. A real centre that hops or tunnels between like distortions shows their average, and one on another of the host's sites may differ.", "approximate_point_group": "Cs", "shells": [{"nucleus": "²⁰⁹Bi", "count": 1, "role": "the defect's own", "caution": "Some of these results are doubtful; see the notes after them.", "place_Å": "0.77 0.85 0.77", "from_the_nearest_atom_with_the_most_spin_Å": 3.78, "neighbours": "3 Si at 2.62 Å and 1 Au at 2.78 Å", "spin_on_each_atom": {"HSE06": 0.006, "DD-PBE0": 0.007, "r²SCAN": 0.005, "PBEsol": 0.009, "PBEsol on the mesh": 0.01}, "spin_in_its_sphere_in_HSE06": {"s": -0.002, "p": -0.001, "d": 0.003}, "isotropic_a_MHz": {"HSE06": -165, "DD-PBE0": -129, "r²SCAN": -84.2, "PBEsol": -96.3, "PBEsol on the mesh": -49.6}, "axial_b_MHz": {"HSE06": -1.4, "DD-PBE0": -2.48, "r²SCAN": -1.53, "PBEsol": -4.5, "PBEsol on the mesh": -3.57}, "principal_values_in_HSE06_MHz": [-167, -164, -162], "axis_of_b_in_HSE06": "0.71 0.00 -0.71", "notes_on_the_results": {"caution": ["Between the one k-point and the mesh, PBEsol differs by over a third in this shell's largest hyperfine coupling, so every method is rough there."]}}, {"nucleus": "¹⁹⁷Au", "count": 1, "role": "the defect's own", "caution": "Some of these results are doubtful; see the notes after them.", "place_Å": "-0.77 -0.85 -0.77", "from_the_nearest_atom_with_the_most_spin_Å": 2.4, "neighbours": "3 Si at 2.35 to 2.40 Å and 1 Bi at 2.78 Å", "spin_on_each_atom": {"HSE06": 0.188, "DD-PBE0": 0.173, "r²SCAN": 0.174, "PBEsol": 0.142, "PBEsol on the mesh": 0.158}, "spin_in_its_sphere_in_HSE06": {"s": -0.002, "p": 0.084, "d": 0.043}, "isotropic_a_MHz": {"HSE06": -31.1, "DD-PBE0": -18.4, "r²SCAN": -32.3, "PBEsol": -5.93, "PBEsol on the mesh": 3.64}, "core's_part_of_a_in_HSE06_MHz": -5.12, "axial_b_MHz": {"HSE06": 19.7, "DD-PBE0": 18.1, "r²SCAN": 18.7, "PBEsol": 15.0, "PBEsol on the mesh": 15.4}, "principal_values_in_HSE06_MHz": [-54.6, -47.2, 8.35], "axis_of_b_in_HSE06": "-0.41 0.82 -0.41", "notes_on_the_results": {"caution": ["Between the one k-point and the mesh, PBEsol differs by over a third in this shell's largest hyperfine coupling, so every method is rough there."]}}, {"nucleus": "²⁹Si", "count": 1, "role": "the one with the most spin in HSE06", "place_Å": "-1.90 0.94 -1.90", "neighbours": "3 Si at 2.32 to 2.35 Å and 1 Au at 2.40 Å", "spin_on_each_atom": {"HSE06": 0.255, "DD-PBE0": 0.23, "r²SCAN": 0.245, "PBEsol": 0.183, "PBEsol on the mesh": 0.192}, "spin_in_its_sphere_in_HSE06": {"s": 0.019, "p": 0.096}, "isotropic_a_MHz": {"HSE06": -160, "DD-PBE0": -137, "r²SCAN": -157, "PBEsol": -112, "PBEsol on the mesh": -119}, "axial_b_MHz": {"HSE06": -30.6, "DD-PBE0": -27.7, "r²SCAN": -29.2, "PBEsol": -22.3, "PBEsol on the mesh": -22.8}, "principal_values_in_HSE06_MHz": [-221, -129, -129], "axis_of_b_in_HSE06": "-0.56 0.62 -0.56"}, {"nucleus": "²⁹Si", "count": 2, "place_Å": "-0.52 -3.11 2.23", "from_the_nearest_atom_with_the_most_spin_Å": 5.95, "neighbours": "4 Si at 2.35 to 2.37 Å", "spin_on_each_atom": {"HSE06": 0.035, "DD-PBE0": 0.035, "r²SCAN": 0.034, "PBEsol": 0.032, "PBEsol on the mesh": 0.034}, "spin_in_its_sphere_in_HSE06": {"s": 0.003, "p": 0.01, "d": 0.002}, "isotropic_a_MHz": {"HSE06": -25.5, "DD-PBE0": -23.7, "r²SCAN": -27.8, "PBEsol": -21.7, "PBEsol on the mesh": -26.0}, "axial_b_MHz": {"HSE06": -3.8, "DD-PBE0": -3.68, "r²SCAN": -3.74, "PBEsol": -3.21, "PBEsol on the mesh": -3.29}, "principal_values_in_HSE06_MHz": [-33.1, -22.2, -21.2], "axis_of_b_in_HSE06": "0.59 -0.56 0.58"}, {"nucleus": "²⁹Si", "count": 2, "place_Å": "-4.56 3.67 -1.83", "from_the_nearest_atom_with_the_most_spin_Å": 3.81, "neighbours": "4 Si at 2.36 Å", "spin_on_each_atom": {"HSE06": 0.025, "DD-PBE0": 0.025, "r²SCAN": 0.026, "PBEsol": 0.022, "PBEsol on the mesh": 0.025}, "spin_in_its_sphere_in_HSE06": {"s": 0.002, "p": 0.009, "d": 0.001}, "isotropic_a_MHz": {"PBEsol": -16.2, "PBEsol on the mesh": -23.0}, "axial_b_MHz": {"HSE06": -3.29, "DD-PBE0": -3.22, "r²SCAN": -3.3, "PBEsol": -2.75, "PBEsol on the mesh": -2.9}, "principal_values_in_HSE06_MHz": [-28.0, -18.3, -17.8], "axis_of_b_in_HSE06": "0.60 -0.58 0.56"}, {"nucleus": "²⁹Si", "count": 2, "place_Å": "3.61 -4.49 -1.84", "from_the_nearest_atom_with_the_most_spin_Å": 7.74, "neighbours": "4 Si at 2.35 to 2.36 Å", "spin_on_each_atom": {"HSE06": 0.021, "DD-PBE0": 0.021, "r²SCAN": 0.022, "PBEsol": 0.02, "PBEsol on the mesh": 0.022}, "spin_in_its_sphere_in_HSE06": {"s": 0.002, "p": 0.007, "d": 0.001}, "isotropic_a_MHz": {"HSE06": -18.2, "DD-PBE0": -16.9, "r²SCAN": -19.4, "PBEsol": -15.3}, "axial_b_MHz": {"HSE06": -2.56, "DD-PBE0": -2.51, "r²SCAN": -2.57, "PBEsol": -2.24, "PBEsol on the mesh": -2.27}, "principal_values_in_HSE06_MHz": [-23.3, -15.9, -15.3], "axis_of_b_in_HSE06": "-0.56 0.63 0.53"}, {"nucleus": "²⁹Si", "count": 1, "place_Å": "-4.59 0.94 -4.59", "from_the_nearest_atom_with_the_most_spin_Å": 3.8, "neighbours": "4 Si at 2.34 to 2.36 Å", "spin_on_each_atom": {"HSE06": 0.021, "DD-PBE0": 0.022, "r²SCAN": 0.023, "PBEsol": 0.024, "PBEsol on the mesh": 0.021}, "spin_in_its_sphere_in_HSE06": {"s": 0.002, "p": 0.008, "d": 0.001}, "isotropic_a_MHz": {"HSE06": -15.9, "DD-PBE0": -14.5, "r²SCAN": -17.3, "PBEsol": -13.0, "PBEsol on the mesh": -15.5}, "axial_b_MHz": {"HSE06": -2.84, "DD-PBE0": -2.91, "r²SCAN": -3.0, "PBEsol": -2.98, "PBEsol on the mesh": -2.55}, "principal_values_in_HSE06_MHz": [-21.6, -13.3, -12.9], "axis_of_b_in_HSE06": "-0.56 0.60 -0.56"}, {"nucleus": "²⁹Si", "count": 2, "place_Å": "0.97 -1.81 -2.02", "from_the_nearest_atom_with_the_most_spin_Å": 3.98, "neighbours": "3 Si at 2.31 to 2.35 Å and 1 Au at 2.35 Å", "spin_on_each_atom": {"HSE06": 0.066, "DD-PBE0": 0.062, "r²SCAN": 0.062, "PBEsol": 0.053, "PBEsol on the mesh": 0.06}, "spin_in_its_sphere_in_HSE06": {"s": 0.001, "p": 0.019, "d": 0.004}, "isotropic_a_MHz": {"PBEsol": -3.24, "PBEsol on the mesh": -8.14}, "axial_b_MHz": {"HSE06": -6.86, "DD-PBE0": -6.35, "r²SCAN": -6.42, "PBEsol": -5.14, "PBEsol on the mesh": -5.9}, "principal_values_in_HSE06_MHz": [-20.3, 0.94, -0.46], "axis_of_b_in_HSE06": "-0.63 0.64 0.44"}], "agreement_between_methods": {"about": "Each is against HSE06. The overlap is 1 − Σ|s − s′|/Σ(|s| + |s′|) over all atoms, and is 1 where their spins are the same. The counts and the mean are over the shells above that have a principal value of 5 MHz or more in HSE06, and the mean is of the changes' sizes, in the principal value whose axis lies nearest to that of HSE06's largest.", "DD-PBE0": {"overlap_of_the_atoms'_spins": 0.95, "shells_with_the_same_sign_of_a": "8 of 8", "same_strongest_shell": true, "mean_change_in_the_largest_principal_value_percent": 13}, "r²SCAN": {"overlap_of_the_atoms'_spins": 0.96, "shells_with_the_same_sign_of_a": "8 of 8", "same_strongest_shell": true, "mean_change_in_the_largest_principal_value_percent": 12}, "PBEsol": {"overlap_of_the_atoms'_spins": 0.84, "shells_with_the_same_sign_of_a": "8 of 8", "same_strongest_shell": true, "mean_change_in_the_largest_principal_value_percent": 28}}, "host_crystal": {"space_group": "Fd-3m", "primitive_cell_Å": ["0.0000 2.7221 -2.7221", "-2.7221 -2.7221 0.0000", "0.0000 2.7221 2.7221"], "supercell_matrix": [[-3, -6, -3], [-3, 0, 3], [-3, 0, -3]], "nearest_image_Å": 16.3}, "run_times": ["a rough start in PBEsol or PBEsol+U, an HSE06 relaxation, and the couplings in HSE06 and then in the three other methods, and in PBEsol on a mesh, in VASP (216 atoms): 3,839 s on 32 vCPUs (Intel Xeon)."]}